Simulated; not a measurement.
{"formula": "Hf3Fe2Si3", "space_group": "Cmcm", "property": "surface energy and work function", "of": {"face": "(0 2 1)", "termination": "HfFe, with Si at 0.72 Å beneath it as cut"}, "method": {"name": "r²SCAN on a slab", "program": "dft", "known_error": "In our r²SCAN tests on four faces of Fe and Ni, work functions were 0.25 to 1.0 eV too low, and Fe's mean surface energy matched measurement; other magnets' are untested."}, "notes": ["The slab was started in the crystal's magnetic order, and no other was tried at the face.", "The surface stress is rough: in our test on one face of a metal, it went from 0.8 to 1.9 N/m with the mesh and the thickness.", "The moments are sizes, for each element's outermost atoms, however deep those lie. Each is within a sphere whose radius is about 0.4 of its atom's shortest bond, so a change in that bond at the face changes the value by that alone.", "The cut parts a slightly buckled plane of atoms, and a face that ends in the whole plane can have very different values.", "The cut breaks 17.0 Hf–Hf (3.32 to 3.38 Å), 15.1 Hf–Si (2.70 to 2.98 Å), 11.4 Hf–Fe (2.97 to 3.03 Å), 7.6 Fe–Si (2.26 to 2.29 Å), 1.9 Fe–Fe (2.91 Å) and 1.9 Si–Si (2.45 Å) bonds per nm², for the two new faces together.", "The slab is bare and stoichiometric. A learned potential (PET-OMat) chose its cut and starting positions, from which r²SCAN relaxed it. A reconstruction may have been missed, and no other thickness was tried.", "The values leave out spin–orbit coupling.", "The remaining notes are on the crystal's structure and ground state.", "r²SCAN puts the magnetic metals Cr, Fe and Co too low in energy beside many of their compounds, so one that has been made can seem unstable, most of all where that element is among its competing phases.", "r²SCAN can give a metal moments that are too large, or that the real one lacks, and can choose the wrong order."], "caution": "The crystal's structure or ground state is in some doubt; see the notes after the results.", "values": {"surface_energy_J_per_m2": 2.25, "work_function_eV": 3.9, "tensile_surface_stress_averaged_over_directions_N_per_m": 1.6, "outer_atoms_move_out_from_slab_middle_A": {"Hf": -0.19, "Fe": -0.05}, "moment_within_spheres_of_topmost_atoms_μB": {"Fe": 2.59}, "their_moment_within_spheres_in_the_crystal_μB": {"Fe": 1.86}}, "structure": {"cell": {"a": 3.803, "b": 9.994, "c": 12.963}, "sites": [["Hf", "4c", 0, 0.1328, 0.25], ["Hf", "8f", 0, 0.4227, 0.116], ["Fe", "8f", 0, 0.2774, 0.5839], ["Si", "4c", 0, 0.8349, 0.25], ["Si", "8f", 0, 0.1097, 0.0422]], "relaxed_in": "r²SCAN", "starting_structure": "a calculated one from the Materials Project", "slab": {"atoms": 96, "thickness_A": 14.0, "surface_cell": {"a": 7.61, "b": 14.02, "gamma": 97.8}}}, "ground_state": {"method": "r²SCAN", "program": "dft", "energy_above_hull_meV_per_atom": 26, "magnetic_order": "antiferromagnetic"}, "notes_on_the_results": {"notes": ["The remaining notes are on the crystal's structure and ground state.", "In its magnetic order, a distortion shifts atoms by up to 0.02 Å, which is averaged out in the structure that is given."]}, "run_times": {"this_property": ["The learned potential PET-OMat, first guess at the structure, which DFT may not use (32 atoms): 15 s on 4 vCPUs (AMD EPYC).", "The learned potential PET-OMat, screening and relaxations of candidate slabs, 3 runs (at most 96 atoms): from 87 s (1 face) to 2.3 min (8 faces) on 16 vCPUs, summing to 5.3 min.", "r²SCAN relaxation in a fixed cell (96 atoms, 15 k-points, spin-polarised, cell with vacuum, 6 steps): 3.5 min on 16 vCPUs (AMD EPYC).", "r²SCAN single point, 2 runs (spin-polarised): 4.3 min (32 atoms, 520 k-points) and 8.8 min (96 atoms, 40 k-points, cell with vacuum) on 16 vCPUs.", "r²SCAN relaxation in a fixed cell, 2 runs (spin-polarised, cell with vacuum, 6 steps): 1.8 min (32 atoms, 35 k-points) and 6.7 min (96 atoms, 15 k-points) on 16 vCPUs (AMD EPYC).", "r²SCAN single point, 4 runs (spin-polarised): from 2.7 min (32 atoms, 88 k-points, cell with vacuum) to 12 min (96 atoms, 32 k-points, cell with vacuum) on 16 vCPUs (AMD EPYC), summing to 23 min.", "Together these used 14 vCPU-hours.", "These runs were for 3 cuts of its faces together."]}}